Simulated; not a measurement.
{"formula": "CaCO3", "space_group": "R-3c", "property": "the elastic constants, and the bulk, shear and Young's moduli, in a hybrid", "method": {"name": "small strains in a hybrid, starting from the crystal as relaxed in HSEsol", "program": "dft", "run_in": "HSEsol", "as_run": ["The DFT code strained the relaxed crystal in HSEsol. Its stresses are corrected for a coarse k-mesh by runs of r²SCAN."], "by_quantity": ["bulk modulus: HSEsol, Hill's mean"], "in_general": "The crystal is strained slightly along each independent direction, in the hybrid that relaxed it and its own magnetic order. Each cell's atoms are relaxed on a coarse k-mesh, and r²SCAN's change of stress on a fine one corrects for that, except in a magnetic or correlated insulator, or where a strain nearly closes r²SCAN's gap. The moduli are Hill's means at 0 K. The DFT code relaxes the crystal and each strained cell's atoms, and gives the stresses. Our own scripts combine them and fit the constants."}, "notes": ["The DFT code strained the relaxed crystal in HSEsol. Its stresses are corrected for a coarse k-mesh by runs of r²SCAN."], "values": {"bulk_modulus_in_GPa": 84, "shear_modulus_in_GPa": 35, "Young's_modulus_in_GPa": 92}, "structure": {"cell": {"a": 4.968, "c": 16.873}, "sites": [["Ca", "6b", 0, 0, 0], ["C", "6a", 0, 0, 0.25], ["O", "18e", 0.257, 0, 0.25]], "relaxed_in": "HSEsol", "starting_structure": "a measured one from the Crystallography Open Database"}, "notes_on_the_results": {"notes": ["Elastic constants in GPa (atoms relaxed under strains of about 1%, x along a and y in the plane of a and b): C₁₁ = 164, C₁₂ = 66.5, C₁₃ = 61.4, C₃₃ = 90.7, C₄₄ = 37.1, C₁₄ = 21.8.", "A polycrystal, by Hill's mean: bulk modulus 84.5 GPa, shear modulus 34.8 GPa, Young's modulus 91.8 GPa, Poisson's ratio 0.32.", "Held at the hybrid's lattice and not its own, and with its atoms relaxed, r²SCAN gives a bulk modulus of 91.6 GPa and a shear modulus of 33.5 GPa."]}, "run_times": {"this_calculation": ["r²SCAN relaxation in a fixed cell for the elastic constants (10 atoms, 196 k-points, 4 steps): 23 s on 4 vCPUs (Intel Xeon).", "r²SCAN relaxation in a fixed cell for the elastic constants, 4 runs (10 atoms, 196 k-points): from 9 s to 24 s (both of those: 5 steps) on 16 vCPUs, summing to 61 s.", "HSEsol relaxation in a fixed cell for the elastic constants, 4 runs (10 atoms, 25 k-points): from 26 s to 1.7 min (both of those: 4 steps) on 16 vCPUs (Intel Xeon), summing to 4.2 min.", "r²SCAN single point for the elastic constants, 8 runs (10 atoms): from 5 s (25 k-points) to 14 s (196 k-points) on 4 vCPUs (Intel Xeon), summing to 76 s.", "Together these used 91 vCPU-minutes."]}}